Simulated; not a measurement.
{"formula": "Co5PdPt6", "space_group": "Cmmm", "property": "magnetocrystalline anisotropy and orbital moments", "method": {"name": "r²SCAN with spin–orbit coupling, in the projected form, by second variation, summed by tetrahedra", "program": "dft", "known_error": "On 20 ferromagnetic metals in our tests, given their measured structures and orders, it had the measured easy direction for 16 and the anisotropy constant within a factor of two for 10, but another order can reverse its sign. r²SCAN has no unique form for spins that can tilt. On 60 random magnets with small cells, in the DFT code but with smearing, older PAW data and coarser k-meshes, the spin–orbit part in its multicollinear form, which we trust less, differed from the projected form's by a median of 21%, and had the other sign for 6. In the projected form, second variation came within 10% of self-consistent runs for 56 of the 58 of those that had both."}, "notes": ["The anisotropy field is 2K/M, the magnetic hardness is √(K/μ₀M²), and the bound on the energy product is for a coercivity as large as that field.", "With so heavy an element, second variation can be a third off a self-consistent result.", "The anisotropy is for 0 K, and includes the dipolar energy. We haven't tested the orbital moments against measurements.", "An element's sites are numbered as they come in the structure.", "The remaining notes are on the crystal's structure and ground state.", "r²SCAN puts the magnetic metals Cr, Fe and Co too low in energy beside many of their compounds, so one that has been made can seem unstable, most of all where that element is among its competing phases.", "r²SCAN can give a metal moments that are too large, or that the real one lacks, and can choose the wrong order."], "structure": {"cell": {"a": 3.845, "b": 11.392, "c": 7.541}, "sites": [["Co", "2a", 0, 0, 0], ["Co", "4i", 0, 0.3333, 0], ["Co", "4j", 0, 0.3267, 0.5], ["Pd", "2d", 0, 0, 0.5], ["Pt", "4l", 0, 0.5, 0.2398], ["Pt", "8n", 0, 0.168, 0.2446]], "relaxed_in": "r²SCAN", "starting_structure": "a calculated one from the Alexandria database"}, "values": {"anisotropy_constant_MJ_per_m3": 5.81, "anisotropy_energy_meV_per_magnetic_atom": 1.2, "easy_axis": "c", "hard_axis": "b", "direction_is_clear_of_the_k_point_error": true, "anisotropy_field_T": 16, "magnetic_hardness_parameter": 2.94, "bound_on_the_energy_product_kJ_per_m3": 169, "spin_magnetisation_T": 0.92, "orbital_moments_μB": {"spins along c": {"Co1": 0.076, "Co2": 0.09, "Co3": 0.097, "Pd": 0.022, "Pt1": 0.079, "Pt2": 0.076}, "spins along a": {"Co1": 0.083, "Co2": 0.063, "Co3": 0.082, "Pd": 0.007, "Pt1": 0.093, "Pt2": 0.088}}}, "ground_state": {"method": "r²SCAN", "program": "dft", "energy_above_hull_meV_per_atom": 8, "magnetic_order": "ferromagnetic"}, "notes_on_the_results": {"notes": ["Spin–orbit coupling is added to the collinear state by second variation. In r²SCAN the spin moments within atomic spheres are Co1 2.26, Co2 2.20, Co3 2.26, Pd 0.32, Pt1 0.37, Pt2 0.36 μB. The magnetic atoms are taken to be those of Co1, Co2 and Co3.", "The easiest direction is c. Spins along a cost 1.20 meV per magnetic atom more, and along b, the hardest, 1.31. The barrier between the first two is K = 5.81 MJ/m³, to within about 0.20 from the k-points and how they are summed.", "In meV per magnetic atom, the energy along a less that along c is made of +1.21 from spin–orbit coupling in second variation with smearing, +0.01 from removing the smearing and −0.02 from the dipolar fields between the atoms (without a sample's shape). Half the change in each element's spin–orbit energy is Co −0.16, Pd −0.06, Pt +1.33. That splits what two elements cause together equally between them, and would add up to the first part if second order were exact.", "Orbital moments are means over a site's atoms, projected on orthogonalised (Löwdin) atomic orbitals, in second variation, and positive where parallel to the atom's spin.", "The dipolar part is summed over the spin density of the run without spin–orbit coupling. It leaves out each atom's field on itself, taking an atom to be all the points that lie nearest to it.", "In its projected form, r²SCAN sees the spin density only along the direction that is being tested, so a tilt of the spins away from that direction has no exchange field.", "The finest k-mesh has 8,100 points. The directions' energies are summed on it by tetrahedra, which have no smearing but converge more slowly with the k-mesh. The density, the spin and orbital moments and the elements' shares have a Gaussian smearing of 0.1 eV. The PAW data and the cutoff, of 627 eV, are the defaults of the DFT code."]}, "run_times": {"this_property": ["r²SCAN single point (12 atoms, 300 k-points, spin-polarised): 87 s on 8 vCPUs (Intel Xeon).", "NumPy and SciPy, dipolar sum over the spin density: 9 s on 8 vCPUs (Intel Xeon).", "r²SCAN single point with force-theorem magnetic anisotropy, continued from the converged state, 2 runs (12 atoms, 300 k-points, spin-polarised): 11 min (2,400-point k-mesh for the non-self-consistent bands) and 21 min (8,100-point k-mesh for the non-self-consistent bands) on 8 vCPUs (Intel Xeon).", "Together these used 4.5 vCPU-hours."]}}